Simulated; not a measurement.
{"property": "how strain changes a hop's barrier", "host": "rhombohedral LaAlO3", "formula": "LaAlO3", "defect": "an interstitial Ge", "symbol": "Ge_i", "method": "Plane-wave PAW DFT, in a supercell of 160 sites with one k-point away from Γ, Gaussian smearing of 0.01 eV and no symmetry, at 0 K and without vibrations, dispersion or spin–orbit coupling. The starts are the lowest form and the highest saddle of the lowest path for long-range travel that a search with elastic bands had found in r²SCAN, without strain and with an older build. r²SCAN relaxed the atoms to 0.005 eV/Å without strain, and to 0.01 at each strain of the series. The saddle, to twice those forces, came from a minimum-mode search that tested its curvature and order once but not its ends, and was mostly followed by relaxations across that mode and our own Newton steps along it. HSE06 and PBEsol each moved the atoms again, without strain. Each method has its own lattice and elastic constants, and its cutoff's middle is 570 eV in r²SCAN, 510 eV in HSE06 and 510 eV in PBEsol. Each relaxed cell was searched for lower electronic states. A strained one starts from the unstrained structure and magnetic order, so another form may come lower under strain. Dipoles come from the stress less the perfect supercell's, averaged over the defect's own symmetry.", "known_error": "This kind missed its check against measurements. The main methods missed five measured migration volumes, all small, by 93% of their mean size on average. Only one was in a host with a gap, germanium, where r²SCAN has the right sign but over twice the size. No saddle's anisotropy was checked. A migration volume can depend on the supercell's size, mostly in oxides and Ge. In r²SCAN a larger supercell changed 13 of 77 migration volumes by over 10% and 0.5 Å³, with a median of 19% among those. Ten of them were among the 32 in oxides, and two among the five in Ge.", "definitions": "Strain and stress are positive in tension. The conventional cell's a lies along x and its b in the plane of x and y, and tensors are listed as xx, yy, zz, yz, xz and xy. The elastic dipole is minus the formation energy's slope in the strain, with the atoms' chemical potentials fixed. The relaxation volume is that energy's slope in the pressure, where 1 Å³ is 6.24 meV/GPa. It's the crystal's change of volume at a fixed number of sites. An atom's listed neighbours are only its nearest, and may leave out bonds that are over about a tenth longer. The barrier is the saddle's energy over the lowest form's, which needn't lie beside it, and leaves out the defect's formation. The migration dipole is the saddle's less the mean over the lowest form's orientations, and a positive migration volume means that pressure raises the barrier. Under biaxial strain the crystal is a film on the named plane with a free face, and under uniaxial stress a bar along the named direction with free sides, both by linear elasticity. Slopes are for the printed orientation under each equivalent plane or direction. The series takes at each sign the one that lowers the energy most, as if the defect could turn, and does so for the form and the saddle separately, so it gives the easiest copy of this hop, which needn't be enough for long-range travel. The barrier's slopes hold only while a strain splits the lowest form's orientations by less than kT.", "notes": ["This host's stress is far from linear in a strain of 1%, so its elastic constants, and the volumes and slopes that rest on them, are rough.", "The search for this path had a lower r²SCAN barrier in a larger supercell, so the barrier here, and any rate from it, probably depends on the cell's size.", "In the search its energy depended noticeably on the supercell's size.", "Another path's top lay within 0.15 eV of this saddle, and could come lower under strain.", "This charge needn't be the stable one at a given Fermi level.", "The series changes the barrier by more than the margin at which the search met another saddle on this path. No such rival was strained, so at the larger strains this needn't be the barrier to travel.", "The series has no value for the lowest form at a biaxial strain of -2%, a biaxial strain of -1% and a uniaxial strain of -1%, since the whole supercell distorted, so the strained host may not be stable around it.", "At a biaxial strain of +1% in r²SCAN, the saddle may have changed its form, as an atom moved 0.32 Å and its energy is 18 meV lower than the stresses account for.", "At a uniaxial strain of +1% in r²SCAN, the saddle may have changed its form, as its energy is 16 meV higher than the stresses account for.", "The series has no value for the saddle at a biaxial strain of -2%, since its run didn't finish."], "host_crystal": {"space_group": "R-3c", "a_b_c_Å": {"r²SCAN": [5.369, 5.369, 13.111], "HSE06": [5.359, 5.359, 13.07], "PBEsol": [5.354, 5.354, 13.05]}, "volume_per_atom_Å3": {"r²SCAN": 10.91, "HSE06": 10.83, "PBEsol": 10.8}, "bulk_modulus_GPa": {"r²SCAN": 200, "HSE06": 200, "PBEsol": 195}, "elastic_constants_in_r²SCAN_GPa": {"C11": 335, "C12": 164, "C13": 95, "C14": 47, "C24": -47, "C33": 427, "C44": 114, "C56": 47, "C66": 86}, "band_gap_eV": {"r²SCAN": 4.39, "HSE06": 5.46, "PBEsol": 3.94}, "gap_under_pressure_meV_per_GPa": {"r²SCAN": -5.9, "HSE06": -9.1, "PBEsol": -7.3}}, "lowest_form": {"charge": 0, "net_spin_μB": 0, "structure_in_r²SCAN": {"point_group_within_0.1_Å": "-1", "in_words": "One Ge lies between the sites, with 4 O at 2.12 to 2.13 Å and 2 La at 2.60 Å. The host's other largest moves are La by 0.71 Å, La by 0.71 Å, O by 0.34 Å and O by 0.34 Å.", "nearest_atoms_Å": ["Ge 0.00 0.00 0.00", "O 0.07 1.69 1.28", "O -1.58 -0.82 1.16", "O -0.07 -1.69 -1.28", "O 1.58 0.82 -1.16", "La -1.84 1.07 -1.50", "La 1.84 -1.07 1.50"]}, "Bader_charges_and_volumes_in_r²SCAN": "Ge +0.55 e and 12.6 Å³; the perfect host's Al +2.60 e and 3.0 Å³; the perfect host's La +2.14 e and 16.6 Å³; the perfect host's O -1.58 e and 11.6 Å³", "elastic_dipole_eV": {"r²SCAN": [32.3, 30.4, 37.9, -1.7, 4.2, 0.9], "HSE06": [31.1, 30.5, 39.4, -1.9, 4.6, 2.1], "PBEsol": [28.6, 29.3, 38.1, -0.8, 3.8, 3.2]}, "relaxation_volume_Å3": {"r²SCAN": 26.7, "HSE06": 26.9, "PBEsol": 26.1}}, "saddle": {"charge": 0, "net_spin_μB": 0, "structure_in_r²SCAN": {"point_group_within_0.1_Å": "1", "in_words": "One Ge lies between the sites, with 3 O at 1.95 to 2.06 Å, 1 Al at 2.13 Å and 1 La at 2.58 Å. One O has 1 Al at 1.79 Å, 1 Ge at 1.95 Å, 1 La at 2.27 Å and 1 La at 2.47 Å, and lies 0.80 Å from a site of O, which in the perfect crystal has 6 neighbours at a mean 2.42 Å. The host's other largest moves are Al by 0.79 Å, La by 0.52 Å, O by 0.42 Å and O by 0.39 Å.", "nearest_atoms_Å": ["O -0.07 0.10 0.97", "Ge 0.07 -0.10 -0.97", "Al 0.34 1.78 1.44", "O -1.33 -0.93 -2.06", "O 1.72 -0.27 -2.19", "Al 0.52 -2.15 -0.63", "La 0.41 -1.44 2.56", "O -1.06 1.35 2.73", "La -2.45 0.22 0.29", "La 0.62 2.07 -2.25", "O -0.82 -2.69 0.30"]}, "Bader_charges_and_volumes_in_r²SCAN": "Ge +0.13 e and 14.2 Å³; O -1.45 e and 10.6 Å³", "elastic_dipole_eV": {"r²SCAN": [38.8, 61.5, 52.4, -8.2, -2.3, -4.5], "HSE06": [39.3, 61.5, 52.8, -8.0, -2.1, -4.3], "PBEsol": [36.0, 57.1, 50.6, -7.7, -0.6, -5.0]}, "relaxation_volume_Å3": {"r²SCAN": 40.7, "HSE06": 41.0, "PBEsol": 39.2}}, "hop": {"largest_moves_between_its_ends": "Ge by (1.2, 0.7, 1.5) Å, O by (-1.1, 0.3, 0.8) Å and O by (0.0, 0.6, 0.6) Å", "barrier_eV": {"r²SCAN": 1.9, "HSE06": 1.92, "PBEsol": 2.06}, "migration_dipole_eV": {"r²SCAN": [7.5, 30.1, 14.5, -8.2, -2.3, -4.5], "HSE06": [8.5, 30.7, 13.4, -8.0, -2.1, -4.3], "PBEsol": [7.0, 28.1, 12.5, -7.7, -0.6, -5.0]}, "migration_volume_Å3": {"r²SCAN": 13.9, "HSE06": 14.1, "PBEsol": 13.1}, "slopes_of_the_barrier": {"meV_per_%_of_biaxial_strain": {"(0 0 1)": {"r²SCAN": -312, "HSE06": -332, "PBEsol": -291}}, "meV_per_%_of_strain_under_uniaxial_stress": {"[1 0 0]": {"r²SCAN": 53, "HSE06": 49, "PBEsol": 73}, "[1 1 0]": {"r²SCAN": -83, "HSE06": -87, "PBEsol": -23}, "[0 1 0]": {"r²SCAN": -180, "HSE06": -181, "PBEsol": -163}}}, "classical_rates_with_an_assumed_prefactor_of_1e13_per_s": {"at_400_°C": {"log10_of_hops_per_s": {"r²SCAN": -1.2, "HSE06": -1.4, "PBEsol": -2.5}, "factor_at_1_GPa_of_pressure": {"r²SCAN": 0.22, "HSE06": 0.22, "PBEsol": 0.24}, "range_of_the_methods_in_decades": 1.3}}}, "agreement_of_the_methods": "Each of the defect's volumes and slopes has 3 methods. Of the 7 that aren't close to zero, they agree on every sign, and their range is a median 10% of the largest size.", "series_in_r²SCAN": {"hydrostatic_pressure": {"volume_change_%": [-1.5, 0.0, 1.5], "pressure_GPa": [3.11, 0.0, -2.89], "lowest_form": {"change_in_formation_energy_meV": [510, 0, -493], "mean_distance_from_Ge_to_its_4_nearest_O_Å": [2.112, 2.124, 2.136]}, "saddle": {"change_in_formation_energy_meV": [775, 0, -752], "mean_distance_from_Ge_to_its_3_nearest_O_Å": [1.984, 1.992, 2.0]}, "barrier_eV": [2.162, 1.897, 1.638]}, "biaxial_strain_on_(0 0 1)": {"strain_%": [-2.0, -1.0, 0.0, 1.0, 2.0], "stress_GPa": [-9.87, -4.75, 0.0, 4.41, 8.51], "volume_change_per_unit_strain": 1.56, "lowest_form": {"change_in_formation_energy_meV": [null, null, 0, -453, -902], "mean_distance_from_Ge_to_its_4_nearest_O_Å": [null, null, 2.124, 2.136, 2.15]}, "saddle": {"change_in_formation_energy_meV": [null, 755, 0, -817, -1629], "mean_distance_from_Ge_to_its_3_nearest_O_Å": [null, 1.984, 1.992, 2.013, 2.027]}, "barrier_eV": [null, null, 1.897, 1.534, 1.17]}, "uniaxial_stress_along_[1 0 0]_unless_another_is_named": {"strain_%": [-1.0, 0.0, 1.0], "stress_GPa": [-2.92, 0.0, 3.09], "volume_change_per_unit_strain": 0.35, "lowest_form": {"change_in_formation_energy_meV": [null, 0, -106], "mean_distance_from_Ge_to_its_4_nearest_O_Å": [null, 2.124, 2.125]}, "saddle": {"direction": ["[1 0 0]", null, "[0 1 0]"], "change_in_formation_energy_meV": [82, 0, -246], "mean_distance_from_Ge_to_its_3_nearest_O_Å": [1.978, 1.992, 1.984]}, "barrier_eV": [null, 1.897, 1.757]}}, "run_times": ["r²SCAN relaxation and search for lower states of the perfect supercell, in the DFT code (160 atoms): 339 s on 8 vCPUs (AMD EPYC).", "r²SCAN relaxation and search for lower states, in the DFT code (161 atoms): 327 s on 8 vCPUs (AMD EPYC 9755).", "r²SCAN relaxations and searches for lower states under strain of the perfect supercell, in the DFT code, 5 runs (160 atoms): 477 to 950 s each on 8 vCPUs (AMD EPYC).", "r²SCAN relaxations and searches for lower states under strain, in the DFT code (161 atoms): 2,111 s on 8 vCPUs (AMD EPYC 9755).", "r²SCAN saddle search and search for lower states, in the DFT code (161 atoms): 1,353 s on 8 vCPUs (AMD EPYC 9755).", "r²SCAN saddle searches and searches for lower states under strain, in the DFT code (161 atoms): 5,614 s on 8 vCPUs (AMD EPYC 9755).", "HSE06 relaxation and search for lower states of the perfect supercell, in the DFT code (160 atoms): 37 s on one H200.", "HSE06 relaxation and search for lower states, in the DFT code (161 atoms): 37 s on one H100.", "HSE06 saddle search and search for lower states, in the DFT code (161 atoms): 43 s on one H100.", "PBEsol relaxation and search for lower states of the perfect supercell, in the DFT code (160 atoms): 165 s on 8 vCPUs (AMD EPYC).", "PBEsol relaxation and search for lower states, in the DFT code (161 atoms): 240 s on 8 vCPUs (AMD EPYC 9755).", "PBEsol saddle search and search for lower states, in the DFT code (161 atoms): 221 s on 8 vCPUs (AMD EPYC 9755)."]}